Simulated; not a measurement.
{"property": "hyperfine couplings of a paramagnetic defect, as ESR and ENDOR would see them", "host": "4H-SiC", "formula": "SiC", "defect": "B on a site of C next to P on a site of C", "symbol": "B_C–P_C", "charge": 1, "spin_S": "1/2", "lies_on": "the quasi-cubic site of C and the quasi-cubic site of C", "method": "Every coupling is calculated by DFT, and not measured, in the plane-wave PAW program VASP 6.6.1 (a patched build), with the tensors as in Szász, Hornos, Marsman and Gali (Phys. Rev. B 88, 075202). Each is under its method's name: the screened hybrid HSE06; DD-PBE0, an unscreened hybrid with a share of 1/ε∞ = 0.151 of exact exchange (with ε∞ from r²SCAN in our DFT code); the meta-GGA r²SCAN; or the GGA PBEsol. With less exact exchange a trapped carrier tends to spread further. The cell has 160 sites, on r²SCAN's lattice from our DFT code, with the Γ point alone, a cutoff of 400 eV and the PAW files B, C, P_GW and Si_GW. The starting structure and the spin came from an earlier search over sites, shapes and spins, in r²SCAN and HSE06 in our DFT code. HSE06 relaxed it at that spin, aiming at forces under 0.05 eV/Å. Each method was then made self-consistent at that one structure and spin, from HSE06's orbitals. To show the one k-point's error, which is probably smaller in the hybrids, PBEsol was also run on a 2×2×2 Monkhorst–Pack mesh. The contact term includes VASP's perturbative term for the core's polarisation at B and C, which VASP finds with a GGA's potential in every method. It leaves out the frozen core's polarisation at P and Si. The calculation is scalar-relativistic, with no spin–orbit coupling, and so has no g shift and no orbital term. It has no vibrations either. Nuclear spins, moments and abundances are from EasySpin's table, after Stone (IAEA INDC(NDS)-0658 and 0650).", "lab_check": "For nuclei other than transition-metal guests' own, the method passed its check against 73 measured couplings of 45 centres: HSE06's median error in a coupling's size was 7%, with 65 within 30%. DD-PBE0's was 7%, r²SCAN's 10% and PBEsol's 19%. HSE06's median error in 16 measured quadrupole couplings' sizes was 8%, and 58 of 71 centres had the point group of their source's model. Signs weren't checked, and many of the measured values were read from abstracts or from others' tables. Another 8 measured centres have no finished calculation.", "known_error": "In tests in HSE06 on a few centres, the largest coupling of the atom with the most spin changed by up to 7% in a cell twice as large (5 centres, in SiC, AlN, Si₃N₄ and HfO₂), by up to 3% with a higher cutoff and finer grids (9 centres), and by under 1% when relaxed further (10). In the first two of those tests, weaker couplings changed by up to 11% and 6%. All of those were at the Γ point. For five more centres in smaller cells of InGaZnO₄, In₂O₃ and ZnO, three of them at a mean-value point, the higher cutoff and finer grids changed none by over 4%. In narrower gaps the spin reaches further, and the errors are larger: for Se⁺ in Si, in PBEsol, 512 sites on a mesh changed the nearest Si's coupling by about 20%, and a weaker one by over a factor of two. Each PAW file was tested on a few small radicals or free ions, against all-electron X2C in PySCF in the same functional, with the coupling's operator by our own code. Each isotope below has VASP's error in a for the worst test with s-like spin, and for the worst with pure p or d spin, whose a comes from polarisation alone, where there was such a test. Those errors are percentages of the all-electron HSE06 value, and a positive one lies on the side away from zero. With p or d spin, much of r²SCAN's and PBEsol's difference from HSE06 in a is this error in the core's treatment, so b and the atoms' spins compare the functionals more fairly. The field gradients weren't tested in that way. Quadrupole couplings of B, Zn, Ga, Ge and In may be somewhat off. Searching 61 defects again, with three times the random moves, found a lower state at 7 of their 183 stable charges (4%).", "definitions": "Couplings are for H = S·A·I, with the state's whole spin S, and include the sign of the isotope's magnetic moment. The isotropic part a is the contact term. The axial part b is half of the dipolar principal value of largest size, so an axial tensor has a + 2b along its axis and a − b across it. At g = 2, 28.0 MHz splits a line by 1 mT. Vzz is the electric field gradient's principal value of largest size, and η is |Vxx − Vyy|/|Vzz|. In the methods other than HSE06, b and Vzz are from the principal values whose axes lie nearest to HSE06's. An atom's spin is the net spin, in electrons, of all the space that is nearer to it than to any other atom, so a vacancy's is shared among its neighbours. The parts by angular momentum are those within its PAW sphere, which misses much of a diffuse orbital and can take in some of a neighbour's. Places are in Å from the defect's middle. They and the axes are in the Cartesian frame of the primitive cell below. A small v is a vacancy.", "structure_in_HSE06": {"in_words": "One B lies on a 4-fold site of C, with 4 Si at 1.93 to 2.01 Å. One P lies on a 4-fold site of C, with 4 Si at 2.15 to 2.17 Å. Those two atoms are 3.02 Å apart.", "atoms_as_element_x_y_z_spin": ["B 0.78 1.29 0.00 0.33", "P -0.78 -1.29 0.00 0.09", "Si -0.87 0.72 0.80 0.05", "Si 2.35 0.41 0.70 0.01", "Si 0.74 1.33 -1.94 0.00", "Si 0.71 3.17 0.71 0.11", "Si 0.95 -2.33 0.75 0.00", "Si -0.80 -1.33 -2.15 0.00", "Si -2.54 -2.33 0.74 0.02"]}, "spin_on_all_atoms_by_element": {"HSE06": {"B": 0.33, "C": 0.36, "P": 0.09, "Si": 0.22}, "DD-PBE0": {"B": 0.31, "C": 0.39, "P": 0.08, "Si": 0.22}, "r²SCAN": {"B": 0.3, "C": 0.42, "P": 0.08, "Si": 0.19}, "PBEsol": {"B": 0.24, "C": 0.47, "P": 0.08, "Si": 0.21}, "PBEsol on the mesh": {"B": 0.27, "C": 0.42, "P": 0.08, "Si": 0.23}}, "isotopes": {"³¹P": {"I": "1/2", "γ/2π_MHz/T": 17.251, "natural_abundance_percent": 100.0, "tests_on_radicals": {"with s-like spin": {"all_electron_a_in_HSE06_MHz": 1159, "VASP's_error_percent": {"HSE06": 2, "r²SCAN": -4, "PBEsol": 3}}, "with pure p spin": {"all_electron_a_in_HSE06_MHz": 131, "VASP's_error_percent": {"HSE06": 14, "r²SCAN": -21, "PBEsol": 31}}, "VASP's_error_in_b_in_HSE06_percent": -1}}, "¹¹B": {"I": "3/2", "γ/2π_MHz/T": 13.663, "Q_barn": 0.04059, "natural_abundance_percent": 80.1, "tests_on_radicals": {"with s-like spin": {"all_electron_a_in_HSE06_MHz": 375, "VASP's_error_percent": {"HSE06": 1, "r²SCAN": 2, "PBEsol": 4}}, "with pure p spin": {"all_electron_a_in_HSE06_MHz": -22.0, "VASP's_error_percent": {"HSE06": 99, "r²SCAN": -81, "PBEsol": 5}}, "VASP's_error_in_b_in_HSE06_percent": 2}}, "²⁹Si": {"I": "1/2", "γ/2π_MHz/T": -8.465, "natural_abundance_percent": 4.6832, "tests_on_radicals": {"with s-like spin": {"all_electron_a_in_HSE06_MHz": -416, "VASP's_error_percent": {"HSE06": 1, "r²SCAN": -5, "PBEsol": 2}}, "with pure p spin": {"all_electron_a_in_HSE06_MHz": -145, "VASP's_error_percent": {"HSE06": 3, "r²SCAN": -15, "PBEsol": 8}}, "VASP's_error_in_b_in_HSE06_percent": -1}}, "¹³C": {"I": "1/2", "γ/2π_MHz/T": 10.708, "natural_abundance_percent": 1.07, "tests_on_radicals": {"with s-like spin": {"all_electron_a_in_HSE06_MHz": 288, "VASP's_error_percent": {"HSE06": 1, "r²SCAN": 9, "PBEsol": 5}}, "with pure p spin": {"all_electron_a_in_HSE06_MHz": 83.2, "VASP's_error_percent": {"HSE06": 5, "r²SCAN": 40, "PBEsol": 19}}, "VASP's_error_in_b_in_HSE06_percent": 3}}}, "about_the_shells": "No symmetry was imposed on the runs. The approximate point group has those of the crystal's operations that keep the nearby atoms within 0.07 Å (0.2 Å in a flexible network, if its bonds match), and the main spins and their couplings within 15%, in HSE06 or on a mesh if one was run. Spins and tensors are averaged over it, since the supercell and its k-point often have less symmetry than the defect. Where they split like nuclei by more than that, the group found is too low. A shell is the nuclei of one element that lie about as far from the defect's middle and whose principal values match within about 5% of the largest, by symmetry or by chance. Its values are their mean, and its place, neighbours and axis are those of one of them. Only the defect's own atoms, those with the most spin and the most strongly coupled are given, and none that lies nearly as close to the defect's image in the next cell. The values are for one frozen structure, whose spin can be gathered on fewer atoms than ESR finds. A real centre that hops or tunnels between like distortions shows their average, and one on another of the host's sites may differ.", "approximate_point_group": "C1", "shells": [{"nucleus": "³¹P", "count": 1, "role": "the defect's own", "place_Å": "-0.78 -1.29 0.00", "from_the_nearest_atom_with_the_most_spin_Å": 3.02, "neighbours": "4 Si at 2.15 to 2.17 Å", "spin_on_each_atom": {"HSE06": 0.085, "DD-PBE0": 0.084, "r²SCAN": 0.082, "PBEsol": 0.077, "PBEsol on the mesh": 0.084}, "spin_in_its_sphere_in_HSE06": {"s": 0.005, "p": 0.056, "d": 0.003}, "isotropic_a_MHz": {"HSE06": 79.7, "DD-PBE0": 69.0, "r²SCAN": 86.6, "PBEsol": 56.1, "PBEsol on the mesh": 72.0}, "axial_b_MHz": {"HSE06": 38.7, "DD-PBE0": 37.9, "r²SCAN": 37.1, "PBEsol": 34.4, "PBEsol on the mesh": 36.4}, "principal_values_in_HSE06_MHz": [157, 42.4, 39.5], "axis_of_b_in_HSE06": "0.20 0.96 0.18"}, {"nucleus": "¹¹B", "count": 1, "role": "the defect's own and the one with the most spin in HSE06", "place_Å": "0.78 1.29 0.00", "neighbours": "4 Si at 1.93 to 2.01 Å", "spin_on_each_atom": {"HSE06": 0.333, "DD-PBE0": 0.306, "r²SCAN": 0.304, "PBEsol": 0.243, "PBEsol on the mesh": 0.265}, "spin_in_its_sphere_in_HSE06": {"s": 0.01, "p": 0.19}, "isotropic_a_MHz": {"HSE06": 12.2, "DD-PBE0": 11.3, "r²SCAN": 33.4, "PBEsol": 10.3, "PBEsol on the mesh": 11.7}, "core's_part_of_a_in_HSE06_MHz": -30.6, "axial_b_MHz": {"HSE06": 23.2, "DD-PBE0": 21.5, "r²SCAN": 21.8, "PBEsol": 16.7, "PBEsol on the mesh": 18.1}, "principal_values_in_HSE06_MHz": [58.7, -11.6, -10.4], "axis_of_b_in_HSE06": "0.31 0.95 0.05", "quadrupole_coupling_eQVzz/h_MHz": {"HSE06": 2.05, "DD-PBE0": 1.89, "r²SCAN": 1.82, "PBEsol": 1.51, "PBEsol on the mesh": 1.64}, "η_in_HSE06": 0.29}, {"nucleus": "²⁹Si", "count": 1, "place_Å": "0.71 3.17 0.70", "from_the_nearest_atom_with_the_most_spin_Å": 2.01, "neighbours": "3 C at 1.87 to 1.88 Å and 1 B at 2.01 Å", "spin_on_each_atom": {"HSE06": 0.112, "DD-PBE0": 0.103, "r²SCAN": 0.095, "PBEsol": 0.083, "PBEsol on the mesh": 0.089}, "spin_in_its_sphere_in_HSE06": {"s": 0.006, "p": 0.063, "d": 0.015}, "isotropic_a_MHz": {"HSE06": -38.3, "DD-PBE0": -34.5, "r²SCAN": -36.8, "PBEsol": -33.7, "PBEsol on the mesh": -39.4}, "axial_b_MHz": {"HSE06": -23.4, "DD-PBE0": -21.3, "r²SCAN": -20.0, "PBEsol": -16.4, "PBEsol on the mesh": -17.2}, "principal_values_in_HSE06_MHz": [-85.1, -15.7, -14.1], "axis_of_b_in_HSE06": "-0.02 0.95 0.31"}, {"nucleus": "²⁹Si", "count": 1, "place_Å": "-0.87 0.72 0.80", "from_the_nearest_atom_with_the_most_spin_Å": 1.93, "neighbours": "2 C at 1.84 to 1.85 Å, 1 B at 1.93 Å and 1 P at 2.17 Å", "spin_on_each_atom": {"HSE06": 0.046, "DD-PBE0": 0.043, "r²SCAN": 0.04, "PBEsol": 0.036, "PBEsol on the mesh": 0.046}, "spin_in_its_sphere_in_HSE06": {"s": 0.003, "p": 0.022, "d": 0.01}, "isotropic_a_MHz": {"PBEsol": -16.8, "PBEsol on the mesh": -24.7}, "axial_b_MHz": {"HSE06": -9.09, "DD-PBE0": -8.12, "r²SCAN": -7.75, "PBEsol": -6.01, "PBEsol on the mesh": -7.87}, "principal_values_in_HSE06_MHz": [-40.6, -14.4, -12.2], "axis_of_b_in_HSE06": "0.80 0.50 -0.31"}, {"nucleus": "¹³C", "count": 1, "place_Å": "2.27 3.98 0.03", "from_the_nearest_atom_with_the_most_spin_Å": 3.07, "neighbours": "4 Si at 1.88 to 1.90 Å", "spin_on_each_atom": {"HSE06": 0.075, "DD-PBE0": 0.073, "r²SCAN": 0.073, "PBEsol": 0.065, "PBEsol on the mesh": 0.071}, "spin_in_its_sphere_in_HSE06": {"s": 0.004, "p": 0.043}, "isotropic_a_MHz": {"HSE06": 18.5, "DD-PBE0": 16.0, "r²SCAN": 22.2, "PBEsol": 12.0, "PBEsol on the mesh": 15.5}, "core's_part_of_a_in_HSE06_MHz": -8.73, "axial_b_MHz": {"HSE06": 8.09, "DD-PBE0": 7.85, "r²SCAN": 8.01, "PBEsol": 6.84, "PBEsol on the mesh": 7.33}, "principal_values_in_HSE06_MHz": [34.7, 10.5, 10.4], "axis_of_b_in_HSE06": "0.53 0.85 -0.03"}, {"nucleus": "²⁹Si", "count": 2, "place_Å": "0.74 1.33 -1.94", "from_the_nearest_atom_with_the_most_spin_Å": 1.94, "neighbours": "3 C at 1.88 to 1.89 Å and 1 B at 1.94 Å", "spin_on_each_atom": {"HSE06": 0.004, "DD-PBE0": 0.005, "r²SCAN": 0.002, "PBEsol": 0.007, "PBEsol on the mesh": 0.006}, "spin_in_its_sphere_in_HSE06": {"s": -0.002, "p": -0.004, "d": 0.005}, "isotropic_a_MHz": {"HSE06": 18.3, "DD-PBE0": 16.0, "r²SCAN": 18.4, "PBEsol": 10.9, "PBEsol on the mesh": 11.8}, "axial_b_MHz": {"HSE06": 0.43, "DD-PBE0": 0.37, "r²SCAN": 0.48, "PBEsol": 0.31, "PBEsol on the mesh": 0.05}, "principal_values_in_HSE06_MHz": [19.2, 18.2, 17.5]}, {"nucleus": "¹³C", "count": 1, "place_Å": "2.36 -1.37 0.03", "from_the_nearest_atom_with_the_most_spin_Å": 3.1, "neighbours": "4 Si at 1.85 to 1.90 Å", "spin_on_each_atom": {"HSE06": 0.035, "DD-PBE0": 0.036, "r²SCAN": 0.037, "PBEsol": 0.036, "PBEsol on the mesh": 0.027}, "spin_in_its_sphere_in_HSE06": {"s": 0.001, "p": 0.022}, "isotropic_a_MHz": {"HSE06": 5.61, "DD-PBE0": 4.85, "r²SCAN": 8.29, "PBEsol": 3.59, "PBEsol on the mesh": 4.41}, "core's_part_of_a_in_HSE06_MHz": -4.49, "axial_b_MHz": {"HSE06": 4.05, "DD-PBE0": 4.18, "r²SCAN": 4.32, "PBEsol": 4.11, "PBEsol on the mesh": 2.81}, "principal_values_in_HSE06_MHz": [13.7, 1.66, 1.47], "axis_of_b_in_HSE06": "-0.19 0.98 0.10"}, {"nucleus": "²⁹Si", "count": 1, "place_Å": "2.27 5.76 0.66", "from_the_nearest_atom_with_the_most_spin_Å": 4.76, "neighbours": "4 C at 1.88 to 1.90 Å", "spin_on_each_atom": {"HSE06": 0.014, "DD-PBE0": 0.014, "r²SCAN": 0.013, "PBEsol": 0.013, "PBEsol on the mesh": 0.014}, "spin_in_its_sphere_in_HSE06": {"s": 0.001, "p": 0.007, "d": 0.003}, "isotropic_a_MHz": {"PBEsol": -5.7, "PBEsol on the mesh": -8.6}, "axial_b_MHz": {"HSE06": -3.11, "DD-PBE0": -3.03, "r²SCAN": -2.98, "PBEsol": -2.66, "PBEsol on the mesh": -2.81}, "principal_values_in_HSE06_MHz": [-12.2, -3.14, -2.66], "axis_of_b_in_HSE06": "-0.05 0.94 0.35"}], "agreement_between_methods": {"about": "Each is against HSE06. The overlap is 1 − Σ|s − s′|/Σ(|s| + |s′|) over all atoms, and is 1 where their spins are the same. The counts and the mean are over the shells above that have a principal value of 5 MHz or more in HSE06, and the mean is of the changes' sizes, in the principal value whose axis lies nearest to that of HSE06's largest.", "DD-PBE0": {"overlap_of_the_atoms'_spins": 0.96, "shells_with_the_same_sign_of_a": "8 of 8", "same_strongest_shell": true, "mean_change_in_the_largest_principal_value_percent": 8}, "r²SCAN": {"overlap_of_the_atoms'_spins": 0.94, "shells_with_the_same_sign_of_a": "8 of 8", "same_strongest_shell": true, "mean_change_in_the_largest_principal_value_percent": 11}, "PBEsol": {"overlap_of_the_atoms'_spins": 0.85, "shells_with_the_same_sign_of_a": "8 of 8", "same_strongest_shell": true, "mean_change_in_the_largest_principal_value_percent": 23}}, "host_crystal": {"space_group": "P6_3mc", "primitive_cell_Å": ["3.0779 0.0000 0.0000", "-1.5390 2.6655 0.0000", "0.0000 0.0000 10.0772"], "supercell_matrix": [[0, 4, 0], [2, -1, -1], [-5, -2, 0]], "nearest_image_Å": 12.3}, "run_times": ["a rough start in PBEsol or PBEsol+U, an HSE06 relaxation, and the couplings in HSE06 and then in the three other methods, and in PBEsol on a mesh, in VASP (160 atoms): 2,791 s on 16 vCPUs (AMD EPYC)."]}